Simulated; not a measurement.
{"formula": "BaO2", "space_group": "Cmce", "property": "elastic stiffness", "method": {"name": "r²SCAN, from the stresses under small strains with the atoms relaxed, at 0 K", "program": "dft", "known_error": "In our tests of r²SCAN on semiconductors and insulators without moments, the bulk modulus was typically 6% from the measured one (167 crystals), and the shear modulus 4%, mostly too high (57)."}, "notes": ["The remaining notes are on the crystal's structure and ground state.", "The gap in r²SCAN is typically 20 to 30% too narrow, by our tests."], "caution": "Some of these results are doubtful; see the notes after them.", "structure": {"cell": {"a": 13.581, "b": 8.14, "c": 7.658}, "sites": [["Ba", "8d", 0.2299, 0, 0], ["Ba", "8f", 0, 0.1848, 0.3581], ["O", "16g", 0.1157, 0.0821, 0.7002], ["O", "16g", 0.1392, 0.239, 0.6113]], "relaxed_in": "r²SCAN", "starting_structure": "a calculated one from the Alexandria database"}, "values": {"bulk_modulus_GPa": null, "shear_modulus_GPa": null, "young_modulus_GPa": null, "poisson_ratio": null, "elastically_stable": null, "elastic_constants_GPa": null, "density_g_per_cm3": 5.31}, "measured": ["Measured on BaO2 (tetragonal, I4/mmm): density 5.43 g/cm³."], "ground_state": {"method": "r²SCAN", "program": "dft", "energy_above_hull_meV_per_atom": 73, "magnetic_order": "none"}, "notes_on_the_results": {"notes": ["Two cells with opposite strains lie on average 0.20 meV per atom lower than they would if their stress were linear in the strain, so the stresses give no reliable elastic constants. That happens where the structure is a shallow saddle at 0 K, so that a small strain of either sign tips its atoms off their places.", "A linear fit to the stresses all the same gives, in GPa, C₁₁ = 118, C₁₂ = 49.7, C₁₃ = 34.8, C₂₂ = 125, C₂₃ = 32.9, C₃₃ = 62.0, C₄₄ = 21.8, C₅₅ = −29.7, C₆₆ = 0.3 (atoms relaxed under strains of about 1%, x along a and y in the plane of a and b). By those the crystal would be mechanically unstable, but such a fit can't show that it is. These numbers may be far off, and don't count as results.", "The remaining notes are on the crystal's structure and ground state.", "The crystal lies 73 meV per atom above another structure of this formula, a measured one (COD 9013413) in space group I4/mmm."]}, "run_times": {"this_property": ["r²SCAN relaxation in a fixed cell for the elastic constants, 7 runs (24 atoms, 48 k-points): from 7 s (1 step) to 25 s (4 steps) on 16 vCPUs (AMD EPYC), summing to 2.0 min."]}}